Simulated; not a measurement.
{"formula": "BiAl2Se4", "space_group": "P4/nnc", "property": "refractive index and optical absorption", "method": {"name": "r²SCAN with spin–orbit coupling, by independent particles, with the shift that would give HSE06's gap without the coupling, and without excitons, local fields or phonons", "program": "dft", "known_error": "In our tests it missed 15 measured gaps of compounds of Tl, Pb or Bi by 0.4 eV on average, mostly too low, and eight refractive indices were 4% too high."}, "notes": ["Each transition is smeared by 0.1 eV, which limits how well an onset is placed.", "The remaining notes are on the crystal's structure and ground state.", "Without spin–orbit coupling, the gap in r²SCAN+rVV10 of a compound of Pb, Bi or Po can be far wider than the real one, as it is in PbTe and Bi₂Te₃.", "With spin–orbit coupling a gap in r²SCAN+rVV10 is usually too narrow, so it needn't be nearer the real one than the gap without."], "caution": "The crystal's structure or ground state is in some doubt; see the notes after the results.", "structure": {"origin_choice": 2, "cell": {"a": 7.793, "c": 12.445}, "sites": [["Bi", "4e", 0.25, 0.25, 0.1235], ["Al", "4c", 0.25, 0.75, 0.75], ["Al", "4d", 0.25, 0.75, 0], ["Se", "16k", 0.0785, 0.5893, 0.1253]], "relaxed_in": "r²SCAN+rVV10", "starting_structure": "a calculated one from the Materials Project"}, "values": {"refractive_index_at_long_wavelengths": 2.76, "electronic_permittivity": 7.64, "refractive_index_at_589_nm": 3.38, "refractive_index_at_589_nm_by_polarisation": {"across c": 3.45, "along c": 3.24}, "birefringence_at_long_wavelengths": 0.197, "birefringence_at_589_nm": 0.217, "abbe_number": null, "onset_of_direct_absorption_at_1_per_μm_eV": 2.2, "onset_above_band_gap_eV": 0.07, "onset_of_direct_absorption_at_10_per_μm_eV": 2.33, "direct_absorption_at_589_nm_per_μm": 0, "efficiency_of_an_ideal_solar_cell_0.5_μm_thick_by_direct_absorption_percent": 17.9}, "ground_state": {"method": "r²SCAN+rVV10", "program": "dft", "energy_above_hull_meV_per_atom": 0, "magnetic_order": "none"}, "notes_on_the_results": {"notes": ["Every transition is moved up by 0.34 eV, which without the coupling would make the least direct gap 3.06 eV, as in HSE06. The coupling narrows r²SCAN's least direct gap by 0.86 eV, to 1.86 eV, which the shift makes 2.20 eV. It narrows r²SCAN's band gap by 0.89 eV, and the same change turns the 3.02 eV in HSE06 into 2.13 eV.", "Up to 9 eV, the mean ε₂, smoothed, has peaks of 6.3 at 2.5 eV, 9.3 at 4.2 eV and 8.5 at 7.0 eV.", "The mean index rises by 0.0552 from 656 to 486 nm, for an Abbe number of 43.3, which doesn't count, since the crystal absorbs at or near those wavelengths.", "Sunlight (AM1.5G) offers 12.0 mA/cm² above the band gap of 2.13 eV, of which a film 500 nm thick on a mirror, with no reflection at its front, absorbs 10.6 by direct transitions. With only the radiative loss of a perfect absorber with that gap, a film's efficiency would be 17.9%.", "Without the coupling, by the same functional and shift, absorption would reach 1 per μm at 3.06 eV, which is 0.04 eV above its band gap of 3.02 eV; the index at 589 nm would be 2.99; the Abbe number would be 7.2; a film's efficiency would be 3.9%.", "The remaining notes are on the crystal's structure and ground state.", "The ground state's band edges weren't searched for again with spin–orbit coupling, so its gap with that may be too wide."]}, "run_times": {"this_property": ["r²SCAN single point (28 atoms, 18 k-points): 23 s on 4 vCPUs (AMD EPYC).", "r²SCAN single point (28 atoms, 75 k-points): 14 s on 16 vCPUs (AMD EPYC).", "r²SCAN single point with band energies, 6 runs (28 atoms, 18 k-points): from 11 s (bands at 8 k-points) to 19 s (bands at 30 k-points) on 16 vCPUs (AMD EPYC), summing to 1.7 min.", "HSE06 single point with band energies (28 atoms, 18 k-points, bands at 7 k-points): 66 s on 32 vCPUs (Intel Xeon).", "r²SCAN+SOC single point with band energies (28 atoms, 18 k-points, with a search for the band edges over many further k-points): 36 s on 16 vCPUs (AMD EPYC).", "r²SCAN+SOC single point with independent-particle optics (28 atoms, 32 k-points, 864-point k-mesh for the optics, 270 empty bands): 53 min on 32 vCPUs (AMD EPYC).", "r²SCAN single point with independent-particle optics, 2 runs (28 atoms, 135 empty bands): 6.8 min (32 k-points, 864-point k-mesh for the optics) and 8.9 min (36 k-points) on 16 vCPUs (AMD EPYC).", "Together these used 34 vCPU-hours."]}}